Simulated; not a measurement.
{"formula": "Sr2Rh4PtB4", "space_group": "Fmmm", "property": "surface energy and work function", "of": {"face": "(0 0 1)", "terminations": ["Rh2Pt, with 2 B at 1.46 Å beneath it as cut", "2 B, with Sr at 0.18 Å beneath it as cut"]}, "method": {"name": "r²SCAN on a slab", "program": "dft", "known_error": "In our r²SCAN tests, work functions were 0.2 eV too low on average and up to 0.7 (37 faces of 16 crystals), and five elements' mean surface energies within 21% of measurement; compounds' are untested."}, "notes": ["The surface stress is rough: in our test on one face of a metal, it went from 0.8 to 1.9 N/m with the mesh and the thickness.", "The cut breaks 14.3 Rh–B (2.18 Å), 14.3 Sr–Rh (3.31 Å), 7.1 Pt–B (2.22 Å), 7.1 Rh–Rh (2.83 Å), 7.1 Sr–Pt (3.23 Å) and 3.6 Sr–Sr (3.27 Å) bonds per nm², for the two new faces together.", "The slab's two sides differ, so its energy and stress are their means, and any pair of numbers is in the order of the terminations.", "The slab is bare and stoichiometric. A learned potential (PET-OMat) chose its cut and starting positions, from which r²SCAN relaxed it, with its middle held. A reconstruction may have been missed, and no other thickness was tried.", "The values leave out spin–orbit coupling."], "caution": "Some of these results are doubtful; see the notes after them.", "values": {"mean_surface_energy_J_per_m2": 2.03, "work_function_eV": [4.39, 2.07], "mean_tensile_surface_stress_averaged_over_directions_N_per_m": 0.6, "outer_atoms_move_out_from_slab_middle_A": [{"Rh": -0.1, "Pt": -0.23}, {"B": -0.22}]}, "structure": {"cell": {"a": 5.571, "b": 10.057, "c": 11.302}, "sites": [["Sr", "8i", 0, 0, 0.3553], ["Rh", "8e", 0.25, 0.25, 0], ["Rh", "8f", 0.25, 0.25, 0.25], ["Pt", "4a", 0, 0, 0], ["B", "16m", 0, 0.1668, 0.1289]], "relaxed_in": "r²SCAN", "starting_structure": "a calculated one, made by putting other elements into a structure from the Materials Project or the Crystallography Open Database and relaxing it with the learned potential PET-OMat", "slab": {"atoms": 22, "thickness_A": 11.3, "surface_cell": {"a": 5.57, "b": 5.75, "gamma": 61.0}}}, "ground_state": {"method": "r²SCAN", "program": "dft", "energy_above_hull_meV_per_atom": 0, "magnetic_order": "none"}, "notes_on_the_results": {"notes": ["The final run, on a finer mesh than the relaxation's, leaves forces of up to 0.09 eV/Å, so the moves are rough.", "Another cut of this face gives 2.08 J/m²."]}, "run_times": {"this_property": ["The learned potential PET-OMat, first guess at the structure, which DFT may not use (11 atoms): 8 s on 4 vCPUs (AMD EPYC).", "The learned potential PET-OMat, screening and relaxations of candidate slabs, 3 runs (at most 112 atoms): from 33 s (1 face) to 6.8 min (14 faces) on 16 vCPUs (AMD EPYC), summing to 8.8 min.", "r²SCAN relaxation in a fixed cell, 5 runs (cell with vacuum): from 22 s (22 atoms, 49 k-points, 5 steps) to 1.9 min (66 atoms, 24 k-points, 5 steps) on 16 vCPUs (AMD EPYC), summing to 5.9 min.", "r²SCAN single point, 9 runs: from 18 s (11 atoms, 1,200 k-points) to 2.2 min (66 atoms, 54 k-points, cell with vacuum) on 16 vCPUs, summing to 10 min.", "Together these used 6.7 vCPU-hours.", "These runs were for 5 cuts of its faces together."]}}